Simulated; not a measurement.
{"formula": "BiVO3F", "space_group": "P2_1/c", "property": "relaxed structure and formation energy", "method": {"name": "r²SCAN+U (U = 1 eV on V)", "program": "dft", "known_error": "On oxides and halides with a U in our tests, it missed measured formation enthalpies by 0.03 eV per atom and volumes by 1% on average. Its competing phases and elements may have used any of our builds. Put on one zero, their energies agreed within 0.13 meV per atom in nine of ten, but about one magnetic run in fifty ended in another state."}, "notes": ["A learned potential took the relaxation's first steps, and DFT finished it. No distortion of lower symmetry was looked for, except any that an order of spins or orbitals brings, so the crystal may be unstable against one.", "The values with spin–orbit coupling rest on a further run, with no atom moved and the spins started along c. All the others leave it out. In our tests on four compounds of Pb, formation energies lay 0.12 eV per atom below measured enthalpies on average without the coupling, and 0.03 below with it.", "The hull is built from a list of measured and predicted phases of these elements, in the same method. Most of those were relaxed by a learned potential and then loosely by DFT, which in a few left the potential's cell as it was.", "The energies of the metals with a U, and of O₂, F₂ and Cl₂, each have a shift that is fitted to measured formation enthalpies.", "In our tests on fluorides of Cr and Co, the method favoured the metal's higher valence by about 0.2 eV per metal atom, which bears on the energy above the hull.", "A label such as O1 counts that element's sites, in the structure's order.", "The formation energy is relative to rhombohedral Bi, V's fitted energy, O₂'s fitted energy and F₂'s fitted energy.", "Our list of phases has no other structure of this formula, so none was compared.", "In our tests on six oxides and oxyhalides of Ti or V with one d electron, the gap in r²SCAN with a U was 0.1 to 0.7 eV too narrow in three, but about 0.8 too wide in the three whose measured gaps are only 0.1 to 0.2 eV.", "r²SCAN+U can choose the wrong magnetic order, or give one to a crystal that really has none.", "A U can give moments to a compound with one d electron that really has none, as it does the metal SrVO₃, and VO₂, whose ions really pair."], "caution": "Some of these results are doubtful; see the notes after them.", "values": {"formation_energy_eV_per_atom": -2.244, "energy_above_hull_meV_per_atom": 3, "band_gap_eV": 1.76, "gap_is_direct": false, "least_direct_gap_eV": 1.78, "density_g_per_cm3": 6.56, "volume_Å3_per_atom": 13.79, "magnetic_order": "ferromagnetic", "kind_of_order_is_decided_in_this_method": false, "net_moment_μB_per_formula_unit": 1.0, "formation_energy_with_spin_orbit_eV_per_atom": -2.166, "band_gap_with_spin_orbit_eV": 1.67, "dimensions_of_bonding": 3, "is_polar": false, "nearest_neighbours_Å": {"V–O": 1.66, "V–F": 1.99, "Bi–O": 2.14}, "neighbours": {"Bi": "5 O (3 at 2.14 to 2.20 and 2 at 2.59 to 2.76 Å) and 2 F at 2.81 and 2.85 Å [1 more O at 3.26 Å]", "V": "4 O (1 at 1.66 and 3 at 1.90 to 1.99 Å) and 2 F at 1.99 and 2.21 Å [VO₄F₂ octahedron, uneven bonds, angles 72 to 105°]", "O1": "1 V at 1.66 Å and 2 Bi at 2.59 and 2.76 Å", "O2": "2 V at 1.90 and 1.94 Å (101° apart) and 1 Bi at 2.14 Å", "O3": "1 V at 1.99 Å and 2 Bi at 2.14 and 2.20 Å", "F": "2 V at 1.99 and 2.21 Å (108° apart) and 2 Bi at 2.81 and 2.85 Å"}, "shortest_distances_of_other_pairs_Å": {"V–V": 2.96, "Bi–V": 3.29, "Bi–Bi": 3.96}, "lowest_mixture_of_other_formulas": [{"formula": "BiVO4", "space_group": "I4_1/a", "share_of_atoms": 0.382, "formation_energy_eV_per_atom": -2.045, "structure_is_from": "the Materials Project"}, {"formula": "Bi7O5F11", "space_group": "C2", "share_of_atoms": 0.338, "formation_energy_eV_per_atom": -2.24, "structure_is_from": "the Materials Project"}, {"formula": "V3O5", "space_group": "P-1", "share_of_atoms": 0.235, "formation_energy_eV_per_atom": -2.519, "structure_is_from": "the Materials Project"}, {"formula": "V3O5F", "space_group": "Pmn2_1", "share_of_atoms": 0.044, "formation_energy_eV_per_atom": -2.609, "structure_is_from": "the Materials Project"}], "energy_above_that_mixture_meV_per_atom": 3}, "structure": {"cell": {"a": 5.285, "b": 4.962, "c": 13.217, "beta": 107.32}, "sites": [["Bi", "4e", 0.222, 0.2026, 0.1684], ["V", "4e", 0.3717, 0.2222, 0.428], ["O", "4e", 0.0779, 0.1234, 0.3506], ["O", "4e", 0.3987, 0.0766, 0.5673], ["O", "4e", 0.4611, 0.0987, 0.8079], ["F", "4e", 0.2634, 0.5581, 0.4855]], "relaxed_in": "r²SCAN+U (U = 1 eV on V)", "before_relaxation": {"source": "a calculated one from the Open Quantum Materials Database", "space_group": "P2_1/c", "cell": {"a": 5.166, "b": 4.944, "c": 13.18, "beta": 107.3}, "sites": [["Bi", "4e", 0.2032, 0.2023, 0.1702], ["V", "4e", 0.3776, 0.225, 0.4282], ["O", "4e", 0.0666, 0.125, 0.346], ["O", "4e", 0.3919, 0.0776, 0.5671], ["O", "4e", 0.4608, 0.0943, 0.8078], ["F", "4e", 0.2557, 0.5667, 0.485]]}}, "notes_on_the_results": {"notes": ["Through its 5 O and 2 F, Bi shares edges with 1 Bi and 3 V, and corners with 4 Bi and 4 V. Through its 4 O and 2 F, V shares edges with 3 Bi and 2 V, and corners with 4 Bi.", "The magnetic order is undecided, since the lowest states are too close to rank with confidence.", "The gap depends on the order: in r²SCAN+U and on the same k-points, another state, with opposed spins and no net moment, has a gap that is 0.13 eV wider.", "Occupations of the d shells' natural orbitals, out of 1 for each spin, with U = 1 eV on V: V, majority 0.98, 0.35, 0.28, 0.27, 0.24 and minority 0.30, 0.25, 0.21, 0.20, 0.09.", "The electrons with a U may settle in several states, and this is the lowest that a search found in this cell.", "The band gap is indirect, from the zone-boundary point k = (0.5, 0, 0) to a point near k = (0.25, 0, −0.58). Both edges of the gap belong to the majority spin. The least direct gap within one spin lies at a point near k = (0.3, 0, −0.7). Here k is in the reciprocal axes of the conventional cell."]}, "run_times": {"relaxation_and_ground_state": ["The learned potential PET-OMat, first guess at the structure, which DFT may not use (24 atoms): 12 s on 4 vCPUs (AMD EPYC).", "r²SCAN+U single point, 22 runs (spin-polarised): from 11 s (24 atoms, 32 k-points) to 79 s (48 atoms, 64 k-points) on 16 vCPUs, summing to 9.4 min.", "r²SCAN+U single point, 6 runs (24 atoms, light settings): from 13 s (32 k-points) to 42 s (32 k-points, spin-polarised) on 4 vCPUs (AMD EPYC), summing to 2.7 min.", "r²SCAN+U search for the lowest filling of the orbitals, 2 runs (24 atoms, 9 k-points, spin-polarised, light settings): 17 to 19 s each on 4 vCPUs (AMD EPYC).", "r²SCAN+U relaxation, 5 runs (24 atoms, spin-polarised): from 26 s (32 k-points, 8 steps) to 47 s (128 k-points, 2 steps) on 16 vCPUs (AMD EPYC), summing to 3.0 min.", "r²SCAN+U single point with band energies, 3 runs (24 atoms, spin-polarised): from 13 s (18 k-points, bands at 19 k-points) to 39 s (128 k-points, bands at 90 k-points) on 16 vCPUs (AMD EPYC), summing to 78 s.", "r²SCAN+U+SOC single point with band energies (24 atoms, 18 k-points, bands at 19 k-points): 2.1 min on 16 vCPUs (AMD EPYC).", "Together these used 4.4 vCPU-hours."]}}